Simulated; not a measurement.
{"formula": "Sc3Hf2N4", "space_group": "C2/m", "property": "electric field gradients and quadrupole couplings", "method": {"name": "r²SCAN", "program": "dft", "known_error": "In our tests on 74 crystals, 83 quadrupole couplings of various elements lay typically 10% from the measured ones, and within 25% four times in five, though small ones can be far off."}, "notes": ["The gradients are for atoms at rest. Vzz is the tensor's principal value of largest size. A coupling is the size of eQVzz/h, for the isotope's tabulated quadrupole moment Q (Stone, IAEA, INDC(NDS)-0833, 2021). A site's number counts its element's sites in the structure's order.", "Spin–orbit coupling is left out, which can move the gradients at and beside Hf. In our tests it moved some heavy elements' by next to nothing, and Bi's in Bi₂Se₃ by over half."], "caution": "Some of these results are doubtful; see the notes after them.", "structure": {"cell": {"a": 10.629, "b": 3.216, "c": 7.821, "beta": 120.38}, "sites": [["Sc", "2a", 0, 0, 0], ["Sc", "4i", 0.2045, 0, 0.8069], ["Hf", "4i", 0.3953, 0, 0.6099], ["N", "4i", 0.1993, 0, 0.3011], ["N", "4i", 0.4023, 0, 0.1045]], "relaxed_in": "r²SCAN", "starting_structure": "a calculated one from the Alexandria database"}, "values": {"sites": {"Sc1": {"Vzz_1e21_V_per_m2": -0.87, "asymmetry": 0.34, "Vzz_axis": "towards a neighbouring N", "isotope": "45Sc", "quadrupole_coupling_size_MHz": 4.61, "highest_NQR_line_MHz": 0.977}, "Sc2": {"Vzz_1e21_V_per_m2": 1.07, "asymmetry": 0.44, "Vzz_axis": "towards a neighbouring N", "isotope": "45Sc", "quadrupole_coupling_size_MHz": 5.67, "highest_NQR_line_MHz": 1.19}, "Hf": {"Vzz_1e21_V_per_m2": -18.2, "asymmetry": 0.02, "isotope": "177Hf", "quadrupole_coupling_size_MHz": 1480, "highest_NQR_line_MHz": 317}, "N1": {"Vzz_1e21_V_per_m2": -0.28, "asymmetry": 0.48, "isotope": "14N", "quadrupole_coupling_size_MHz": 0.14, "highest_NQR_line_MHz": 0.122}, "N2": {"Vzz_1e21_V_per_m2": -1.0, "asymmetry": 0.28, "isotope": "14N", "quadrupole_coupling_size_MHz": 0.496, "highest_NQR_line_MHz": 0.406}}}, "ground_state": {"method": "r²SCAN", "program": "dft", "energy_above_hull_meV_per_atom": 76, "magnetic_order": "none"}, "notes_on_the_results": {"notes": ["At Hf, N1 and N2, a coarser mesh of k-points may change the gradient by up to a quarter, or by 0.04 × 10²¹ V/m² where it is small."]}, "run_times": {"this_property": ["r²SCAN single point with electric field gradients, 2 runs (9 atoms): 19 s (1,701 k-points) and 35 s (3,888 k-points) on 16 vCPUs (AMD EPYC)."]}}